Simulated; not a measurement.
{"formula": "Sr2Ge3Si", "space_group": "Fmmm", "property": "optical response and colour of a metal", "method": {"name": "r²SCAN", "program": "dft", "known_error": "In our tests on 21 metals, its reflectance near 633 nm missed the measured one by 4 percentage points in the median, but by 19 to 28 in copper, TiN and AuAl₂, and in an earlier test by 38 in VN."}, "notes": ["The spectrum is that of independent particles, without local fields or spin–orbit coupling. The free electrons' damping isn't calculated, but taken as 0.1 eV. The transitions between bands are smeared by 0.1 eV, and their lifetimes, which would smooth peaks and dips, are left out.", "A reflectance is a flat surface's at normal incidence, and the colour is that of its mirror reflection in daylight. They and ε are means over polarisations. The film is free-standing and has that mean ε, and the sunlight is AM1.5G. The sphere is far smaller than the wavelength, and a value for a range is a mean over photon energy. The dip is the lowest clear local minimum from 390 to 750 nm, and its place is only rough.", "The lowest plasmon is taken as the first energy at which ε₁ rises through zero with an ε₂ under 2, or under 5 if that zero is sharp. The strongest peak of energy loss can lie far higher. Over 8 eV ε₁ often grazes zero, so the plasmon can be many eV wide, and another zero could have counted. Its energy hasn't been tested against measurement."], "structure": {"cell": {"a": 9.147, "b": 9.334, "c": 14.228}, "sites": [["Sr", "8f", 0.25, 0.25, 0.25], ["Sr", "8g", 0.2446, 0, 0], ["Ge", "8i", 0, 0, 0.1652], ["Ge", "16m", 0, 0.2329, 0.4114], ["Si", "8i", 0, 0, 0.3352]], "relaxed_in": "r²SCAN", "starting_structure": "a calculated one from the Alexandria database"}, "values": {"unscreened_plasma_energy_of_free_electrons_eV": 3.95, "least_unscreened_plasma_energy_over_polarisations_eV": 2.71, "polarisation_of_plasmon_and_onset": "along b", "lowest_plasmon_eV": 12.78, "interband_onset_eV": null, "reflectance_percent": {"450 nm": 43, "550 nm": 41, "633 nm": 45, "650 nm": 46}, "permittivity_at_633_nm": {"ε1": -4.2, "ε2": 12}, "dip_in_reflectance": {"wavelength_nm": 520, "reflectance_percent": 40}, "interband_ε2": {"0.5 eV": 58, "0.75 eV": 49, "1 eV": 29, "1.25 eV": 23, "1.5 eV": 17, "2 eV": 11, "3 eV": 11, "5 eV": 7.4}, "plasmonic_quality_−ε1/ε2_at_633_nm": 0.35, "colour_CIELAB": {"L*": 71, "a*": 4, "b*": -1, "C*": 4}, "sunlight_absorbed_by_an_opaque_piece_percent": 46, "daylight_through_a_10_nm_film_percent": 40, "width_of_hyperbolic_range_eV": 0.0, "absorption_of_a_small_sphere_in_water_um2_per_um3": {"400 to 700 nm": 15, "700 to 1350 nm": 10}, "mean_interband_ε2_from_800_to_2500_nm": 35}, "ground_state": {"method": "r²SCAN", "program": "dft", "energy_above_hull_meV_per_atom": 85, "magnetic_order": "none"}, "notes_on_the_results": {"notes": ["The free electrons' plasma energy is 3.95 eV (2.7 along a, 4.8 along b and 4.0 along c). The plasmon is given for light polarised along b, where the crystal conducts best. With the transitions between bands, the lowest plasmon lies at 12.78 eV, where that polarisation's ε₁ rises through zero and ε₂, with the free electrons' part, is 0.24.", "Up to 8 eV, the mean ε₂ of the transitions between bands has a local peak of 12 at 3.3 eV. For light polarised along b, the ε₂ of the transitions between bands is already over 1 at 0.3 eV, the lowest energy that is looked at, so no onset is given. A clear window, in which it stays under 1 just above the plasmon, is looked for only where the plasmon lies under 5 eV.", "At 633 nm, by axis, ε is 1.7 + 3.6i along a, −16 + 19i along b and 1.3 + 13i along c. Depending on the polarisation, it reflects 19% along a, 72% along b and 45% along c, a contrast of 52 points by the unrounded values.", "The absorption of a small sphere of it in water has no strong, clear peak between 0.5 and 5 eV, but rises to 64 μm² per μm³ by 5 eV. The sphere's plasmon needs ε₁ near −3.5 and a small ε₂.", "From 1.68 eV to 5.91 eV, ε₁ is negative for one polarisation and positive for another, and that is the widest of several such stretches. But to count as hyperbolic it has to be larger in size than ε₂ in both, and no such range is 0.05 eV wide. Within that stretch it comes nearest at 2.72 eV, where ε is 6.6 + 5.0i along a, −9.6 + 11i along b and 6.4 + 10i along c."]}, "run_times": {"this_property": ["r²SCAN single point with independent-particle optics (12 atoms, 200 k-points, 100-point k-mesh for the optics, 172 bands, k·p interpolation between the k-points): 2.2 min on 4 vCPUs (AMD EPYC)."]}}